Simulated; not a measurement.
{"conductor": "Ta2Si (CuAl2 type)", "space_group": "I4/mcm (140)", "shape": "a free-standing (110) film with both faces ending in Ta that, as cut, lies 0.75 Å above the next layer, of Si", "atoms_in_the_bare_cut's_repeat": "Ta6Si4", "nominal_thickness_nm_at_r²SCAN's_lattice": 0.73, "series": ["The (110) films of Ta2Si (CuAl2 type) with both faces ending in Ta that, as cut, lies 0.75 Å above the next layer, of Si", "Conductors' bare films of about 0.7 nm in thickness"], "about": "The ballistic conductance counts the channels that are open along the current, with the atoms at rest. It's the most that this perfect periodic structure could pass, with ideal contacts, and isn't a resistivity: a real line conducts far less once it's longer than a mean free path, and roughness can scatter its surface's states most.", "method": "Plane-wave PAW DFT in VASP, in r²SCAN, PBEsol, RPBE and PBEsol+SOC, at 450 eV, with the datasets Si and Ta_pv, about 15 Å of vacuum and no dipole correction. The structure is r²SCAN's, and in PBEsol and RPBE it's scaled evenly to that method's own bulk volume, without being relaxed again. PBEsol+SOC adds spin–orbit coupling to PBEsol's converged potential, without further self-consistency. The self-consistent run, which gives the work function, has a Gaussian smearing of 0.06 eV, and k-points that span 60 Å or more. In its fixed potential we took the bands and their slopes at 820 k-points in r²SCAN, on a mesh that is 3 times as fine near the Fermi level. Our own script then continued each level linearly across its cell of that mesh, found the chemical potential at 300 K, and averaged the number of open channels over the electrons' energies. The bulk's values are calculated likewise, along the same direction. The nominal thickness is that of a layer that holds the conductor's atoms at the bulk's mean volume for an atom. The excess energy is at 0 K, over as much of the bulk crystal as its atoms make, with the rest as diamond Si. That is a lower bound, as the conductor may form a richer compound before it can stand beside that element. 1 fΩ m² is 10⁻¹⁵ Ω m², and one quantum is 77.5 µS.", "structure_found_by": "It's a flat cut through the crystal. It keeps r²SCAN's bulk lattice along its plane, in the shortest repeat. PBEsol relaxed all its atoms, both as cut and from a shaken start with no symmetry. The shaken one ended no lower, to within 5 meV, so r²SCAN then relaxed the other. Longer repeats and other packings weren't searched, so it needn't be the lowest form, and a real film might reconstruct or break up. r²SCAN's relaxation has 0.1 eV of smearing, and k-points that span 40 Å or more. With those it also tried a start with parallel moments and one with mixed signs. No moment of 0.1 μB stayed that lowers the cell by 3 meV, so the final runs start with no spin.", "tests": "Our sums gave free electrons' exact conductance within 1% in one, two and three dimensions, but they can miscount at a node or a small gap, usually upwards, unless the mesh there is very fine. Several metals' bulk conductances are within about 1% of those that a second code, our DFT code, gave by another method, and CoSi's and CuAl2's within 3%. A finer mesh moved most tested bulks' by at most about 1%. In seven films, of Cu, Ru, Mo, NiAl, MoP, CoSi and NbAs, a cutoff of 600 eV, 5 Å more vacuum, denser k-points or a finer mesh for the bands moved r²SCAN's conductance by at most 1.1%, its excess energy by 0.4% and its work function by 0.03 eV (0.7%). ", "lab_check": "The conductance hasn't been checked against measurements. The work functions missed our check, on 24 clean faces of ten elements, in films of 1.5 nm or more, against Derry, Kern and Worth's recommended values (as arXiv:1902.07811 quotes them). On average r²SCAN's were 0.28 eV (5.9%) off, PBEsol's 0.20 eV (4.2%) and RPBE's 0.41 eV (8.7%), mostly too low, where our mark was 5%. Their changes between faces were 38 to 43% off, against a mark of 35%, though about 89% had the right sign.", "results": {"r²SCAN": {"ballistic_conductance_along": {"[1-1-1]": {"in_quanta_of_2e2_over_h_per_nm_of_width": 5.35, "per_area_of_the_cross_section_per_fOhm_m2": 0.57, "the_bulk's_per_fOhm_m2": 0.457, "over_the_bulk's": 1.25, "quanta_with_the_chemical_potential_shifted_by_eV": {"-0.2": 5.9, "-0.1": 4.97, "+0.1": 5.95, "+0.2": 5.63}, "conductivity_over_the_bulk's_if_all_states_had_one_lifetime": 1.29}, "[001]": {"in_quanta_of_2e2_over_h_per_nm_of_width": 5.59, "per_area_of_the_cross_section_per_fOhm_m2": 0.595, "the_bulk's_per_fOhm_m2": 0.518, "over_the_bulk's": 1.15, "quanta_with_the_chemical_potential_shifted_by_eV": {"-0.2": 5.25, "-0.1": 5.23, "+0.1": 6.28, "+0.2": 5.8}, "conductivity_over_the_bulk's_if_all_states_had_one_lifetime": 1.08}}, "density_of_states_at_the_chemical_potential_per_eV_and_atom_of_the_conductor": 0.53, "the_bulk's_density_of_states": 0.48, "work_function_eV": 4.04, "excess_energy_eV_per_atom": 0.598, "excess_energy_per_nominal_surface_J_m2": 2.17}, "PBEsol": {"lengths_scaled_by": 0.9956, "ballistic_conductance_along": {"[1-1-1]": {"in_quanta_of_2e2_over_h_per_nm_of_width": 5.29, "per_area_of_the_cross_section_per_fOhm_m2": 0.566, "the_bulk's_per_fOhm_m2": 0.442, "over_the_bulk's": 1.28, "quanta_with_the_chemical_potential_shifted_by_eV": {"-0.2": 6.35, "-0.1": 5.28, "+0.1": 5.86, "+0.2": 5.7}, "conductivity_over_the_bulk's_if_all_states_had_one_lifetime": 1.36}, "[001]": {"in_quanta_of_2e2_over_h_per_nm_of_width": 5.7, "per_area_of_the_cross_section_per_fOhm_m2": 0.61, "the_bulk's_per_fOhm_m2": 0.501, "over_the_bulk's": 1.22, "quanta_with_the_chemical_potential_shifted_by_eV": {"-0.2": 5.16, "-0.1": 5.41, "+0.1": 6.39, "+0.2": 6.37}, "conductivity_over_the_bulk's_if_all_states_had_one_lifetime": 1.17}}, "density_of_states_at_the_chemical_potential_per_eV_and_atom_of_the_conductor": 0.555, "the_bulk's_density_of_states": 0.499, "work_function_eV": 4.1, "excess_energy_eV_per_atom": 0.606, "excess_energy_per_nominal_surface_J_m2": 2.22}, "RPBE": {"lengths_scaled_by": 1.009, "ballistic_conductance_along": {"[1-1-1]": {"in_quanta_of_2e2_over_h_per_nm_of_width": 5.38, "per_area_of_the_cross_section_per_fOhm_m2": 0.568, "the_bulk's_per_fOhm_m2": 0.443, "over_the_bulk's": 1.28, "quanta_with_the_chemical_potential_shifted_by_eV": {"-0.2": 6.16, "-0.1": 5.2, "+0.1": 5.93, "+0.2": 5.61}, "conductivity_over_the_bulk's_if_all_states_had_one_lifetime": 1.34}, "[001]": {"in_quanta_of_2e2_over_h_per_nm_of_width": 5.72, "per_area_of_the_cross_section_per_fOhm_m2": 0.604, "the_bulk's_per_fOhm_m2": 0.497, "over_the_bulk's": 1.22, "quanta_with_the_chemical_potential_shifted_by_eV": {"-0.2": 5.12, "-0.1": 5.42, "+0.1": 6.44, "+0.2": 5.99}, "conductivity_over_the_bulk's_if_all_states_had_one_lifetime": 1.18}}, "density_of_states_at_the_chemical_potential_per_eV_and_atom_of_the_conductor": 0.591, "the_bulk's_density_of_states": 0.529, "work_function_eV": 3.9, "excess_energy_eV_per_atom": 0.521, "excess_energy_per_nominal_surface_J_m2": 1.86}, "PBEsol+SOC": {"lengths_scaled_by": 0.9956, "ballistic_conductance_along": {"[1-1-1]": {"in_quanta_of_2e2_over_h_per_nm_of_width": 4.43, "per_area_of_the_cross_section_per_fOhm_m2": 0.475, "the_bulk's_per_fOhm_m2": 0.295, "over_the_bulk's": 1.61, "quanta_with_the_chemical_potential_shifted_by_eV": {"-0.2": 5.63, "-0.1": 4.36, "+0.1": 5.08, "+0.2": 5.12}, "conductivity_over_the_bulk's_if_all_states_had_one_lifetime": 1.58}, "[001]": {"in_quanta_of_2e2_over_h_per_nm_of_width": 5.1, "per_area_of_the_cross_section_per_fOhm_m2": 0.546, "the_bulk's_per_fOhm_m2": 0.324, "over_the_bulk's": 1.68, "quanta_with_the_chemical_potential_shifted_by_eV": {"-0.2": 4.77, "-0.1": 4.54, "+0.1": 5.8, "+0.2": 6.06}, "conductivity_over_the_bulk's_if_all_states_had_one_lifetime": 1.57}}, "density_of_states_at_the_chemical_potential_per_eV_and_atom_of_the_conductor": 0.559, "the_bulk's_density_of_states": 0.335}}, "agreement_on_the_conductance_per_area": {"[1-1-1]": {"range_across_methods_as_percent_of_their_mean": 18, "it_is": "above the bulk's in every method"}, "[001]": {"range_across_methods_as_percent_of_their_mean": 11, "it_is": "above the bulk's in every method"}}, "inside_the_film": {"about": "In r²SCAN. The shares of the conductance along [1-1-1] weigh each state by its projections on the atoms' spheres, which favour d orbitals.", "layers": 7, "spacings_of_the_top_layers_in_the_bulk_and_here_A": [[0.754, 0.181], [0.754, 0.958], [1.428, 1.377]], "percent_of_the_conductance_by_layer_from_the_top": [["Ta", 22.3], ["Si2", 3.8], ["Ta", 11.4], ["Ta2", 25.0], ["Ta", 11.4], ["Si2", 3.8], ["Ta", 22.3]]}, "structure_in_r²SCAN": {"repeat_A": [[5.0425, 0.0, 0.0], [-2.5071, 4.3751, 0.0]], "currents'_directions": {"[1-1-1]": [1.0, 0.0, 0.0], "[001]": [0.501, 0.865, 0.0]}, "atoms_A": [["Ta", -0.62, 3.281, 7.934], ["Si", 1.902, 3.281, 8.116], ["Si", -1.873, 5.469, 8.116], ["Ta", 0.648, 5.469, 9.073], ["Ta", 3.153, 4.017, 10.45], ["Ta", -1.857, 6.921, 10.45], ["Ta", 0.648, 5.469, 11.827], ["Si", -1.873, 5.469, 12.784], ["Si", 1.902, 3.281, 12.784], ["Ta", -0.62, 3.281, 12.966]]}, "run_times": ["r²SCAN relaxation of a bulk crystal, in VASP, 4 runs (2 to 6 atoms): 14 to 229 s each on 16 vCPUs (AMD EPYC, Intel Xeon).", "r²SCAN bands of a bulk crystal, in VASP (6 atoms): 368 s on 32 vCPUs (Intel Xeon).", "PBEsol relaxation of a bulk crystal, in VASP, 4 runs (2 to 6 atoms): 5 to 175 s each on 16 vCPUs (Intel Xeon).", "PBEsol bands of a bulk crystal, in VASP (6 atoms): 208 s on 32 vCPUs (Intel Xeon).", "RPBE relaxation of a bulk crystal, in VASP, 4 runs (2 to 6 atoms): 10 to 297 s each on 16 vCPUs (AMD EPYC, Intel Xeon).", "RPBE bands of a bulk crystal, in VASP (6 atoms): 155 s on 32 vCPUs (AMD EPYC).", "PBEsol bands with spin–orbit coupling of a bulk crystal, in VASP (6 atoms): 788 s on 32 vCPUs (Intel Xeon).", "PBEsol relaxation of a film, in VASP, 2 runs (10 atoms): 226 to 404 s each on 16 vCPUs (AMD EPYC).", "r²SCAN relaxation of a film, in VASP (10 atoms): 364 s on 16 vCPUs (AMD EPYC).", "r²SCAN single point of a film, in VASP, 2 runs (10 atoms): 581 to 1,018 s each on 16 vCPUs (AMD EPYC, Intel Xeon).", "r²SCAN bands of a film, in VASP (10 atoms): 6,897 s on 16 vCPUs (AMD EPYC).", "r²SCAN single point of a bulk crystal, in VASP, 2 runs (2 to 6 atoms): 27 to 329 s each on 16 vCPUs (AMD EPYC).", "PBEsol bands of a film, in VASP (10 atoms): 3,787 s on 16 vCPUs (AMD EPYC).", "PBEsol single point of a bulk crystal, in VASP, 2 runs (2 to 6 atoms): 9 to 186 s each on 16 vCPUs (Intel Xeon).", "RPBE bands of a film, in VASP (10 atoms): 2,504 s on 16 vCPUs (AMD EPYC).", "RPBE single point of a bulk crystal, in VASP, 2 runs (2 to 6 atoms): 9 to 182 s each on 16 vCPUs (AMD EPYC).", "PBEsol bands with spin–orbit coupling of a film, in VASP (10 atoms): 15,426 s on 16 vCPUs (Intel Xeon)."]}